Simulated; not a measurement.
{"formula": "C5H10ErNO8", "space_group": "P2_1", "property": "relaxed structure and formation energy", "method": {"name": "r²SCAN+rVV10", "program": "our DFT code", "known_error": "On molecular and organic crystals with hydrogen in our tests, none with a Hubbard U, it put 14 formation energies 0.1 eV per atom below their measured enthalpies, and made volumes 5% too small, on average. Its competing phases and elements may have used one too. Put on one zero, their energies agreed within 0.13 meV per atom in nine of ten, but about one magnetic run in fifty ended in another state."}, "notes": ["The hull is built from a list of measured and predicted phases of these elements, in the same method. Most of those were relaxed by a learned potential and then loosely by DFT, which in a few left the potential's cell as it was.", "The formation energy leaves out zero-point energy, which matters with so much hydrogen, and in our tests those of compounds rich in N–H bonds lay 0.06 to 0.19 eV per atom below their measured enthalpies.", "An organic compound can lie far above the hull and still keep, since its bonds change only over high barriers.", "The groups are judged by their atoms' distances, and leave out bonds to metals.", "A label such as H1 counts that element's sites, in the structure's order.", "Our list of phases has no other structure of this formula, so none was compared.", "Er is calculated as trivalent, with its 4f electrons held in the core, so their moment and levels are left out. Its PAW file is pslibrary's, regenerated with an added f projector that was set by agreement with VASP.", "Holding 4f in the core leaves false steps in formation energy from one lanthanide to the next. In our tests against measurement, and relative to La₂O₃, the sesquioxides in plain r²SCAN are bound too weakly by 0.4 eV for each Pr, 0.25 for Nd and 0.1 for Sm, and too strongly by up to 0.1 for Tb to Er and 0.2 for Tm. Gd's and Lu's, with 4f in the valence, are 0.15 and 0.2 too weak on that scale. The steps are smaller in alloys. The energy above the hull mostly cancels these steps. A frozen 4f shell overstates the lanthanides' contraction. In our r²SCAN tests against measured cells, insulators' volumes were typically 2% too large with Pr or Nd and 1 to 2% too small with Dy to Tm, against 0.5% too large with Y, La or Lu.", "The gap in r²SCAN+rVV10 is usually too narrow, but the 4f levels that are left out, above all Pr's and Tb's, can really lie inside a wide gap, and make the real one narrower still."], "values": {"formation_energy_eV_per_atom": -1.102, "energy_above_hull_meV_per_atom": 120, "band_gap_eV": 5.07, "gap_is_direct": true, "least_direct_gap_eV": 5.07, "density_g_per_cm3": 2.87, "volume_Å3_per_atom": 8.77, "magnetic_order_without_4f_moments": "none", "covalent_groups_of_non_metals_per_formula_unit": {"CH6N": 1, "CHO2": 4}, "dimensions_of_bonding": 3, "is_polar": true, "nearest_neighbours_Å": {"N–H": 1.03, "H–C": 1.09, "C–O": 1.25, "Er–O": 2.3}, "neighbours": {"N": "3 H (1 at 1.03 and 2 at 1.04 Å) and 1 C at 1.48 Å", "H1, H2, H3, H4, H6, H9 and H10": "1 C at 1.09 to 1.10 Å", "H5, H7 and H8": "1 N at 1.03 to 1.04 Å, facing 1 O at 1.76 to 1.99 Å (N–H···O 159 to 176°)", "Er": "8 O at 2.30 to 2.40 Å [ErO₈ square antiprism]", "C1, C3, C4 and C5": "1 H at 1.10 Å and 2 O at 1.25 to 1.27 Å (O–C–O 123 to 125°)", "C2": "3 H at 1.09 Å and 1 N at 1.48 Å", "O1, O2, O3, O4, O5, O6, O7 and O8": "1 C at 1.25 to 1.27 Å and 1 Er at 2.30 to 2.40 Å"}, "lowest_mixture_of_other_formulas": [{"formula": "(NH4)4(CO3)(HCO3)2·H2O", "space_group": "Fmm2", "share_of_atoms": 0.37, "formation_energy_eV_per_atom": -0.915, "structure_is_from": "the Materials Project"}, {"formula": "H2O", "space_group": "R-3", "share_of_atoms": 0.21, "formation_energy_eV_per_atom": -1.067, "structure_is_from": "the Materials Project"}, {"formula": "Er(CO3)(OH)", "space_group": "P2_12_12_1", "share_of_atoms": 0.21, "formation_energy_eV_per_atom": -2.414, "structure_is_by_analogy": true}, {"formula": "C", "share_of_atoms": 0.14}, {"formula": "Er(OH)3", "space_group": "P6_3/m", "share_of_atoms": 0.07, "formation_energy_eV_per_atom": -2.181, "structure_is_from": "the Materials Project"}], "energy_above_that_mixture_meV_per_atom": 120}, "measured": ["Measured at 290 K: a = 6.612 Å, b = 7.566 Å, c = 9.276 Å and β = 99.83° (Liu et al., CrystEngComm, 2011; COD 7206393). The relaxed volume is 4.1% smaller. In the measured cell, the relaxed fractional coordinates put every atom but H within 0.16 Å of its measured place, and every H within 0.27 Å. A measured place of H is often rough, above all where it was found with X-rays, which hardly see H and put it too near the atom that it is bonded to.", "Measured: volume 9.14 Å³/atom (290 K, diffraction)."], "structure": {"cell": {"a": 6.555, "b": 7.526, "c": 9.041, "beta": 100.54}, "sites": [["N", "2a", 0.158, -0.0062, 0.1934], ["H", "2a", 0.0654, 0.3958, 0.9852], ["H", "2a", 0.0907, 0.625, 0.9425], ["H", "2a", 0.0625, 0.7916, 0.433], ["H", "2a", 0.1638, 0.4581, 0.8221], ["H", "2a", 0.1582, 0.0558, 0.2967], ["H", "2a", 0.1718, 0.4011, 0.2697], ["H", "2a", 0.2112, 0.8646, 0.2153], ["H", "2a", 0.2574, 0.0578, 0.1348], ["H", "2a", 0.4186, 0.5914, 0.6051], ["H", "2a", 0.3963, 0.8201, 0.0324], ["Er", "2a", 0.3392, 0.0402, 0.7062], ["C", "2a", 0.0279, 0.7343, 0.5371], ["C", "2a", 0.056, 0.4932, 0.8955], ["C", "2a", 0.1511, 0.5437, 0.2457], ["C", "2a", 0.433, 0.4478, 0.5848], ["C", "2a", 0.4957, 0.2526, 0.0285], ["O", "2a", 0.0282, 0.1079, 0.7759], ["O", "2a", 0.112, 0.1164, 0.4756], ["O", "2a", 0.1279, 0.7892, 0.6597], ["O", "2a", 0.311, 0.6347, 0.2407], ["O", "2a", 0.3609, 0.3438, 0.6711], ["O", "2a", 0.3887, 0.1279, 0.9618], ["O", "2a", 0.4777, 0.9006, 0.5209], ["O", "2a", 0.4854, 0.3047, 0.1587]], "relaxed_in": "r²SCAN+rVV10", "before_relaxation": {"source": "a measured one from the Crystallography Open Database", "space_group": "P2_1", "cell": {"a": 6.612, "b": 7.566, "c": 9.276, "beta": 99.83}, "sites": [["N", "2a", 0.1695, 0, 0.2037], ["H", "2a", 0.0449, 0.413, 0.9622], ["H", "2a", 0.0582, 0.6171, 0.936], ["H", "2a", 0.0623, 0.7815, 0.4513], ["H", "2a", 0.1394, 0.4842, 0.8294], ["H", "2a", 0.1633, 0.0503, 0.2895], ["H", "2a", 0.1672, 0.4235, 0.2602], ["H", "2a", 0.2108, 0.8884, 0.2179], ["H", "2a", 0.2581, 0.0588, 0.1594], ["H", "2a", 0.4108, 0.5629, 0.5921], ["H", "2a", 0.4366, 0.8273, 0.0343], ["Er", "2a", 0.3385, 0.0386, 0.707], ["C", "2a", 0.0283, 0.7334, 0.5363], ["C", "2a", 0.0364, 0.5039, 0.8891], ["C", "2a", 0.1517, 0.5441, 0.2422], ["C", "2a", 0.43, 0.4427, 0.5784], ["C", "2a", 0.4874, 0.2595, 0.0208], ["O", "2a", 0.0265, 0.1052, 0.7758], ["O", "2a", 0.1124, 0.1171, 0.4798], ["O", "2a", 0.1247, 0.7892, 0.6536], ["O", "2a", 0.3086, 0.6304, 0.238], ["O", "2a", 0.3654, 0.3406, 0.6657], ["O", "2a", 0.385, 0.137, 0.9573], ["O", "2a", 0.4825, 0.9004, 0.5251], ["O", "2a", 0.4981, 0.3006, 0.1529]]}}, "notes_on_the_results": {"notes": ["DFT reaches this structure both by itself and after a learned potential has taken the relaxation's first steps. No distortion of lower symmetry was looked for, except any that an order of spins or orbitals brings, so the crystal may be unstable against one.", "The formation energy is relative to N₂ molecules, H₂ molecules, hcp Er (taken without spin, though weak 5d moments would lower it by about 20 meV per atom), graphite and O₂ molecules.", "The relaxed crystal is itself among the listed phases, and the Materials Project or the COD lists a sample in its space group.", "No moments survive from a start with parallel spins.", "The band gap is direct, at the zone-boundary point k = (0.5, 0, 0). The valence bands are as high at a point near k = (0.48, 0.17, −0.47), to within 0.01 eV. Here k is in the reciprocal axes of the conventional cell."]}, "run_times": {"relaxation_and_ground_state": ["The learned potential PET-OMat, first guess at the structure, which DFT may not use (50 atoms): 23 s on 4 vCPUs (Intel Xeon).", "Our DFT code, r²SCAN+rVV10 single point, 2 runs (50 atoms, 24 k-points, spin-polarised): 17 to 23 s each on 16 vCPUs (AMD EPYC).", "Our DFT code, r²SCAN+rVV10 relaxation, 3 runs (50 atoms): from 26 s (24 k-points, 11 steps) to 30 s (18 k-points, 9 steps) on 16 vCPUs (AMD EPYC), summing to 84 s.", "Our DFT code, r²SCAN+rVV10 single point with band energies, 3 runs (50 atoms, 24 k-points): from 14 s (bands at 11 k-points) to 32 s (bands at 82 k-points) on 16 vCPUs (AMD EPYC), summing to 65 s.", "Together these used 52 vCPU-minutes."]}}